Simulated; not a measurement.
{"formula": "CaF2", "space_group": "Fm-3m", "property": "a first look at the phonon spectrum and its stability", "method": {"name": "harmonic phonons in a learned potential, starting from the crystal as relaxed in r²SCAN", "program": "the learned potential PET-OMAD", "settings": {"potential": "PET-OMAD"}, "run_in": "PET-OMAD", "by_quantity": ["standard entropy: PET-OMAD, harmonic, on a structure that the potential relaxed and DFT didn't, at 298 K", "heat capacity: PET-OMAD, harmonic, at constant volume, on a structure that the potential relaxed and DFT didn't, at 298 K", "highest phonon at Γ without LO–TO splitting: PET-OMAD, harmonic, on a structure that the potential relaxed and DFT didn't"], "in_general": "The potential, and not DFT, relaxes the crystal. Force constants come from moving each atom in a supercell. A potential has no electric fields or spins, so the LO–TO splitting is missing. In PET-MAD, 14 of 217 non-magnetic crystals known at room temperature have imaginary modes, and nine in ten of the stable ones' entropies lie within 8% of measured ones (CRC Handbook; Robie and Hemingway, 1995). The potential gives the forces, and no DFT is run. Our own scripts relax the crystal, and find the force constants and frequencies at the calculated wavevectors. phonopy interpolates, and the scripts sum over its modes."}, "notes": ["Dispersion: every mode's frequency in cm⁻¹ along three lines from Γ, in the reciprocal axes of the conventional cell, up to the wave that doubles the primitive cell. A point with * is interpolated."], "structure": {"cell": {"a": 5.439}, "sites": [["Ca", "4a", 0, 0, 0], ["F", "8c", 0.25, 0.25, 0.25]], "relaxed_in": "r²SCAN", "starting_structure": "a measured one from the Crystallography Open Database"}, "values": {"has_no_imaginary_phonon_by_a_learned_potential": true, "lowest_optical_phonon_at_Γ_(negative_if_imaginary)_by_a_learned_potential_in_cm⁻¹": 250, "highest_phonon_at_Γ_without_the_LO_shift_by_a_learned_potential_in_cm⁻¹": 317, "lowest_phonon_among_the_waves_that_double_the_cell_(negative_if_imaginary)_by_a_learned_potential_in_cm⁻¹": 139, "most_imaginary_phonon_(negative_or_0_if_there_is_none)_by_a_learned_potential_in_cm⁻¹": 0, "top_of_the_phonon_spectrum_by_a_learned_potential_in_cm⁻¹": 434, "mean_phonon_frequency_by_a_learned_potential_in_cm⁻¹": 250, "ratio_of_the_lowest_phonon_gap's_upper_edge_to_its_lower_(1_if_there_is_no_gap)_by_a_learned_potential": 1, "zero-point_energy_by_a_learned_potential_in_meV_per_atom": 46.4, "vibrational_entropy_at_298_K_by_a_learned_potential_in_J/(K·mol_of_atoms)": 23.4, "harmonic_heat_capacity_at_298_K_by_a_learned_potential_in_J/(K·mol_of_atoms)": 21.9}, "notes_on_the_results": {"notes": ["Harmonic phonons in the learned potential PET-OMAD, which learned PBEsol, from moving each atom in a supercell at least 15 Å across. The potential itself relaxed the crystal, to 13.26 Å³ per atom, and every value here is for that structure, which DFT didn't relax. The potential has no electric fields, so a polar insulator's LO–TO splitting is missing, and the top of its spectrum may be too low.", "Stability: no mode is imaginary at the wavevectors that were calculated, and the interpolation finds none between them, though it can miss a weak instability to a uniform strain.", "At Γ the optical modes are at 250 (×3) and 317 (×3) cm⁻¹. The whole spectrum's top is 434 cm⁻¹.", "On the zone's boundary, where a wave doubles the cell, the lowest mode at each point is 139 cm⁻¹ at X and 143 cm⁻¹ at L. The softest has 100% of its kinetic energy on F, and moves the atoms mostly along the wavevector. F moves furthest.", "The spectrum has no gap wider than 6 cm⁻¹.", "The mean frequency is 250 cm⁻¹. By element it is 220 for Ca and 265 for F. At 298 K the root-mean-square displacement along one axis is 0.082 Å for Ca and 0.096 Å for F.", "The zero-point energy is 46.4 meV per atom, and the vibrational free energy, with it, is 15 meV per atom at 298 K, −86 at 600 K and −279 at 1000 K. At 298 K the entropy is 23.4 and the heat capacity at constant volume 21.9 J/(K·mol of atoms), which is 88% of 3R. These leave out anharmonicity, thermal expansion and any part of the electrons or spins.", "Along (ζ, 0, 0), ζ = 0: 0 (×3), 250 (×3), 317 (×3); ζ = 1/4*: 49 (×2), 108, 252 (×2), 300, 319 (×2), 348; ζ = 1/2: 98 (×2), 204, 233 (×2), 252, 323 (×2), 431; ζ = 3/4*: 145 (×2), 183, 206 (×2), 278, 326 (×2), 415; ζ = 1: 139, 178 (×2), 186 (×2), 314, 328 (×2), 385.", "Along (ζ, ζ, 0), ζ = 0: as above; ζ = 1/4*: 74, 86, 138, 254, 258, 300, 305, 320, 392; ζ = 1/2: 139, 148, 233, 239, 260, 261, 284, 329, 380; ζ = 3/4*: 147, 181, 206, 212, 227, 277, 315, 325, 371; ζ = 1: 139, 178 (×2), 186 (×2), 314, 328 (×2), 385.", "Along (ζ, ζ, ζ), ζ = 0: as above; ζ = 1/8*: 51 (×2), 85, 253 (×2), 311, 313 (×2), 336; ζ = 1/4: 99 (×2), 162, 254 (×2), 304 (×2), 306, 418; ζ = 3/8*: 132 (×2), 223, 258 (×2), 291 (×2), 300, 402; ζ = 1/2: 143 (×2), 251, 273 (×2), 274 (×2), 328, 337."]}, "run_times": {"this_calculation": ["The learned potential PET-OMAD, relaxation, and finite-displacement phonons in a supercell (192 atoms, 18 displacements): 18 s on 4 vCPUs (AMD EPYC).", "phonopy, phonon spectrum and thermal properties from given force constants (3 atoms): 2 s on 4 vCPUs (Intel Xeon).", "phonopy, phonon dispersion from given force constants (3 atoms): 2 s on 4 vCPUs (Intel Xeon).", "Together these used 88 vCPU-seconds."]}}